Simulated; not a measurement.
{"formula": "Li2Fe2Mo3O12", "space_group": "Pbcn", "property": "a calculation that gave no result", "of": {"calculation": "magnetocrystalline anisotropy", "settings": {"functional": "r2SCAN", "self-consistent": false}}, "method": {"name": "magnetocrystalline anisotropy, for the crystal as relaxed in r²SCAN+U (U = 2.5 eV on Fe and 2.7 eV on Mo)", "program": "dft"}, "notes": ["The remaining notes are on the crystal's structure and ground state.", "In our tests on oxides, the gap in r²SCAN with a U missed measured ones by 0.5 eV on average, and was about as often too wide as too narrow.", "r²SCAN+U can choose the wrong magnetic order, or give one to a crystal that really has none."], "structure": {"cell": {"a": 12.906, "b": 9.512, "c": 9.356}, "sites": [["Li", "8d", 0.1894, 0.2235, 0.2359], ["Fe", "8d", 0.1239, 0.253, 0.5373], ["Mo", "4c", 0, 0.4645, 0.25], ["Mo", "8d", 0.1428, 0.0947, 0.8997], ["O", "8d", 0.0133, 0.1363, 0.9295], ["O", "8d", 0.0639, 0.429, 0.6246], ["O", "8d", 0.0935, 0.3541, 0.3327], ["O", "8d", 0.164, 0.0914, 0.3949], ["O", "8d", 0.1811, 0.1699, 0.735], ["O", "8d", 0.2172, 0.1696, 0.04]], "relaxed_in": "r²SCAN+U (U = 2.5 eV on Fe and 2.7 eV on Mo)", "starting_structure": "a measured one from the Crystallography Open Database"}, "ground_state": {"method": "r²SCAN+U", "program": "dft", "energy_above_hull_meV_per_atom": 24, "magnetic_order": "antiferromagnetic"}, "notes_on_the_results": {"notes": ["The anisotropy is not settled, since the spins' response to spin–orbit coupling comes out unstable. An unstable response may be the method's fault, or the calculated collinear order may be no minimum."]}, "run_times": {"this_calculation": ["r²SCAN single point with force-theorem magnetic anisotropy, stopped by an error, 3 runs (76 atoms, 8 k-points, spin-polarised): 4.7 to 12 min each on 16 vCPUs, summing to 25 min."]}}